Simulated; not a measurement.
{"formula": "NaAc4AuO8", "space_group": "Cmmm", "property": "electric field gradients and quadrupole couplings", "method": {"name": "r²SCAN", "program": "dft", "known_error": "These runs use's own PAW data, which differ from the ground state's."}, "notes": ["The gradients are for atoms at rest. Vzz is the tensor's principal value of largest size. A coupling is the size of eQVzz/h, for the isotope's tabulated quadrupole moment Q (Stone, IAEA, INDC(NDS)-0833, 2021). A site's number counts its element's sites in the structure's order.", "Spin–orbit coupling is left out, which can move the gradients at and beside Au. In our tests it moved some heavy elements' by next to nothing, and Bi's in Bi₂Se₃ by over half.", "We haven't compared a gradient at Ac1 and Ac2 with measurement, so the known error doesn't cover it.", "The remaining notes are on the crystal's structure and ground state.", "In our tests on compounds of Rh, Ir, Pd, Pt or Au with oxygen or a halogen, the gap in r²SCAN was typically 30 to 50% narrower than HSE06's, which may itself be too wide."], "values": {"sites": {"Na": {"Vzz_1e21_V_per_m2": 3.59, "asymmetry": 0.01, "isotope": "23Na", "quadrupole_coupling_size_MHz": 9.04, "highest_NQR_line_MHz": 4.52}, "Au": {"Vzz_1e21_V_per_m2": 24.6, "asymmetry": 0.01, "Vzz_axis": "along b", "isotope": "197Au", "quadrupole_coupling_size_MHz": 326, "highest_NQR_line_MHz": 163}, "Ac1": {"Vzz_1e21_V_per_m2": -8.38, "asymmetry": 0.25}, "Ac2": {"Vzz_1e21_V_per_m2": -8.37, "asymmetry": 0.13}, "O1": {"Vzz_1e21_V_per_m2": 0.7, "asymmetry": 0.26, "isotope": "17O", "quadrupole_coupling_size_MHz": 0.434, "highest_NQR_line_MHz": 0.129}, "O2": {"Vzz_1e21_V_per_m2": 13.3, "asymmetry": 0.1, "isotope": "17O", "quadrupole_coupling_size_MHz": 8.22, "highest_NQR_line_MHz": 2.46}}}, "structure": {"cell": {"a": 5.998, "b": 12.905, "c": 6}, "sites": [["Na", "2a", 0, 0, 0], ["Au", "2c", 0.5, 0, 0.5], ["Ac", "4i", 0, 0.3517, 0], ["Ac", "4j", 0, 0.1495, 0.5], ["O", "8m", 0.25, 0.25, 0.2481], ["O", "8o", 0.2625, 0, 0.2632]], "relaxed_in": "r²SCAN", "starting_structure": "a guess, made by putting other elements into another crystal's structure, and relaxing or resizing it with learned potentials"}, "ground_state": {"method": "r²SCAN", "program": "dft", "energy_above_hull_meV_per_atom": 0, "magnetic_order": "none"}, "notes_on_the_results": {"notes": ["By Löwdin's projections in the DFT code, Au's d orbitals hold 9.00 electrons, and dxy + dx²−y² − (dxz + dyz)/2 − dz² is −0.61, with z along the axis of Vzz. These counts move charge from anions to cations, so they compare only between sites with like neighbours, and to about 0.03 electron. A positive imbalance makes Vzz more positive, but uneven p orbitals, which aren't counted, often outweigh it.", "The gradient at Au is less sure than the known error says. Those of linear gold(I) were 11 to 38% too small, and those of square-planar gold(III) up to 1.9 mm/s off, most of all where the measured one is near zero."]}, "run_times": {"this_property": ["r²SCAN single point with electric field gradients (14 atoms, 162 k-points): 21 s on 4 vCPUs (Intel Xeon).", "r²SCAN single point (14 atoms, 162 k-points): 57 s on 4 vCPUs (Intel Xeon).", "Together these used 5.2 vCPU-minutes."]}}